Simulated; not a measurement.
{"formula": "Ba(OH)I", "space_group": "Pnma", "property": "orbital make-up of the electronic states", "method": {"name": "r²SCAN+rVV10, with Löwdin's projections of the states", "program": "our DFT code", "known_error": "In our tests on 61 crystals, our DFT code and VASP agreed within 0.05 eV on a centre and 1 point on a share nine times in ten, but another choice of orbitals often changes a share by 10 to 60% of itself, and typically moves a centre by 0.1 eV, or by 0.3 for an early metal's d and 0.7 for a metal's p."}, "notes": ["Our DFT code projects the states on free atoms' orbitals, made orthogonal by Löwdin's method, and our own script averages over energy, so counts and shares are approximate.", "A shell's centre is the mean energy of the middle 80% of its filled states, over all its element's atoms, and its marks are the means around their 10% and 90% points. Its count includes its share of the bonds, so a formally empty shell has one too.", "What a shell has below the lowest energy that is counted, as in the 2s bands of N, O and F, is left out, so its count can be short.", "Energies are from the valence-band top, and states are counted down to −12 eV, or −17 for Ba 5p. A shell may have gaps between its marks, so its centre is a mean and needn't be a level. Weight in a distant band can pull a mark far out, and the centre too.", "The shares of the highest filled and the lowest empty state are means over any states that are degenerate with them. Those within 0.3 eV can differ, since a flatter band nearby can outweigh that state.", "The empty d shell of Ba is projected on for the shares, and not for the counts.", "The d shell of Ba is wide enough to take in part of the neighbours' states, so its weight in the filled states can be too high.", "These states are calculated without spin–orbit coupling, which would split Ba 5p and I 5p.", "The remaining notes are on the crystal's structure and ground state.", "The gap in r²SCAN+rVV10 is typically 20 to 30% too narrow, by our tests.", "With spin–orbit coupling a gap in r²SCAN+rVV10 is usually too narrow, so it needn't be nearer the real one than the gap without."], "caution": "Some of these results are doubtful; see the notes after them.", "values": {"filled_shells": {"Ba 5p": {"electrons_per_atom": 5.9, "centre_eV": -10.76, "lower_mark_eV": -11.2, "upper_mark_eV": -10.1}, "O 2p": {"electrons_per_atom": 5.3, "centre_eV": -2.07, "lower_mark_eV": -5.0, "upper_mark_eV": -0.7}, "H 1s": {"electrons_per_atom": 0.3, "centre_eV": -4.74, "lower_mark_eV": -6.0, "upper_mark_eV": -4.7}, "I 5p": {"electrons_per_atom": 5.7, "centre_eV": -0.89, "lower_mark_eV": -1.7, "upper_mark_eV": -0.3}}, "shares_within_0.3_eV_of_the_valence_band_top_percent": {"I 5p": 84, "O 2p": 12, "Ba 5d": 3, "the rest": 2}, "shares_within_0.3_eV_of_the_conduction_band_bottom_percent": {"Ba 5d": 48, "H 1s": 7, "O 2p": 3, "I 5p": 1, "the rest": 40}, "shares_of_the_highest_filled_state_percent": {"I 5p": 73, "O 2p": 25, "the rest": 2}, "shares_of_the_lowest_empty_state_percent": {"Ba 5d": 54, "H 1s": 8, "O 2p": 2, "the rest": 35}}, "structure": {"cell": {"a": 7.981, "b": 4.481, "c": 11.002}, "sites": [["Ba", "4c", 0.1884, 0.25, 0.0813], ["O", "4c", 0.3676, 0.25, 0.4646], ["H", "4c", 0.285, 0.25, 0.4005], ["I", "4c", 0.4695, 0.25, 0.8195]], "relaxed_in": "r²SCAN+rVV10", "starting_structure": "a calculated one from the Materials Project"}, "ground_state": {"method": "r²SCAN+rVV10", "program": "our DFT code", "energy_above_hull_meV_per_atom": 0, "magnetic_order": "none"}, "notes_on_the_results": {"notes": ["The highest energy at which Ba 5p holds most of the states is −10.22 eV, and the next band begins 5.30 eV above that.", "The rest of the states lies in shells that aren't named, such as most elements' outer s, or in no orbital, as between the atoms. At the conduction-band bottom it is so large that the named shells are a poor description. Most metals' empty p shells aren't projected on, so their neighbours' counts and shares take in part of that weight."]}, "run_times": {"this_property": ["Our DFT code, r²SCAN+rVV10 single point with density of states, 2 runs (16 atoms, 72 k-points, 455-point k-mesh for the density of states): 25 to 35 s each on 16 vCPUs (AMD EPYC).", "Of these, the runs added for the analysis of the shells (methods run: r²SCAN+rVV10) used 6.7 vCPU-minutes.", "Of these, the runs added for the analysis of the band edges (methods run: r²SCAN+rVV10) used 9.3 vCPU-minutes.", "A calculation may also rest on runs that weren't added for it."]}}